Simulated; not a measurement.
{"material": "bilayer TaIrTe₄", "family": "van der Waals bilayers", "design": {"layer": "TaIrTe4"}, "joint": "bilayer TaIrTe₄", "method": "Two layers in vacuum, at 0 K, with their atoms and lattice relaxed in r²SCAN+rVV10 (PAW, 500 eV, and 700 eV for the lattice). They are also pressed up to 1.2 Å closer and relaxed again, and the lower minimum is kept. Stiffnesses are those between the layers' centres of mass, with each plane of atoms free to move as a whole, and that for shear is the mean of two directions. The parted layers keep the joint's lattice. Where a crystal has two unlike gaps that alternate, only one is calculated. Band gaps are found on a k-mesh, where any spin–orbit shift is r²SCAN's, and any shift to HSE06 is interpolated from a mesh that may be coarser. Energies and forces have no spin–orbit coupling or dipole correction. No other stacking, magnetic order or charge-density wave is sought.", "check_against_measurements": {"summary": "Against the shear modes of few-layer graphene, hBN and 18 stacks of chalcogenides, measured by Raman scattering or pump and probe, the mean shear stiffness was 38% off in a change between two of them, and it met the check's bar only without Bi₂Te₃ (Zhao et al., 2014), which had been set aside beforehand. It was too low in every case, and by 26 to 62% in the tellurides, among them MnBi₂Te₄ (Bartram et al., 2022), the only magnet or ternary, and one crystal's softer direction was threefold off (Froehlicher et al., 2017). Against breathing modes the normal stiffness was too low in 17 of 20 crystals, and most of its error is from Bi₂Te₃ and MnBi₂Te₄, whose measurements others contradict. The gap was 0.15 Å wider on average than 26 bulk crystals' (Crystallography Open Database), or 0.08 Å without the four whose outermost atoms are pnictogens. The work of separation missed its bar, and at 0.19 J/m² off in a change did no better than predicting none.", "properties": {"shear stiffness": {"bar": "met", "least_change_taken_as_resolved": "40%"}, "normal stiffness": {"bar": "missed, with an error in a change of 76% on all 20 crystals, against a bar of 28%, and 104% for predicting no change", "least_change_taken_as_resolved": "80%"}, "gap between the layers": {"bar": "missed, with an error in a change of 0.33 Å, against a bar of 0.15, and 0.64 for predicting no change", "least_change_taken_as_resolved": "0.35 Å"}}, "failed": {"work of separation": "an error in a change of 0.19 J/m², against a bar of 0.10 and 0.19 for predicting no change"}}, "start": "The layers began as they lie in a library's structure of the crystal, which a learned potential had relaxed. Their gap began at 3.07 Å. Once relaxed, they were pressed 1.2 Å closer and relaxed again, which led to the same energy, within 0.002 J/m².", "spins": "The calculation has no spin polarisation.", "k_mesh": [14, 5], "values": {"normal_stiffness_GPa_per_nm": 54.6, "breathing_mode_per_cm": 22.3, "breathing_mode_share_of_rigid_motion": 1.0, "shear_stiffness_GPa_per_nm": 19.8, "shear_modes_per_cm": [10.2, 16.0], "gap_between_outermost_nuclei_angstrom": 2.782, "nearest_atoms": "Te–Te", "nearest_distance_angstrom": 3.86, "work_of_separation_J_per_m2": 0.355, "rigid_pull_angstrom_and_J_per_m2": [[-0.3615, 0.052], [-0.1815, 0.0111], [-0.0015, 0.0], [0.1785, 0.0078], [0.3585, 0.0268], [0.5385, 0.0518], [0.7185, 0.0792], [0.8985, 0.1069], [1.0785, 0.1335]], "one_layer_as_it_lies_in_the_joint": {"method": "HSE06 plus r²SCAN's spin–orbit shift; so small a gap may close between the mesh's points", "band_gap_eV": 0.06}, "bilayer": {"method": "HSE06 plus r²SCAN's spin–orbit shift; so small a gap may close between the mesh's points", "band_gap_eV": 0.08}}, "structure_before_relaxing": {"lattice_angstrom": [[3.808, 0.0, 0.0], [0.0, 12.6049, 0.0], [0.0, 0.0, 25.92]], "symbols": ["Ta", "Te", "Ir", "Te", "Te", "Te", "Te", "Te", "Ta", "Ir", "Te", "Te", "Ta", "Te", "Ir", "Te", "Te", "Te", "Ta", "Te", "Te", "Te", "Ir", "Te"], "positions_angstrom": [[0.0, 11.945, 9.539], [1.904, 11.26, 11.427], [1.904, 9.493, 9.38], [0.0, 1.913, 10.906], [1.904, 0.828, 7.988], [0.0, 10.18, 7.564], [0.0, 8.235, 10.743], [1.904, 7.121, 8.087], [1.904, 3.392, 9.337], [0.0, 5.867, 9.457], [0.0, 4.07, 7.444], [1.904, 5.194, 11.28], [1.904, 0.66, 16.589], [1.904, 10.692, 17.956], [0.0, 3.112, 16.43], [0.0, 1.345, 18.476], [0.0, 11.777, 15.038], [1.904, 2.425, 14.614], [0.0, 9.213, 16.387], [1.904, 4.37, 17.793], [0.0, 5.483, 15.137], [1.904, 8.535, 14.493], [1.904, 6.738, 16.507], [0.0, 7.411, 18.33]], "layer": [0, 0, 0, 0, 0, 0, 0, 0, 0, 0, 0, 0, 1, 1, 1, 1, 1, 1, 1, 1, 1, 1, 1, 1]}, "structure": {"lattice_angstrom": [[3.7909, 0.0, 0.0], [0.0, 12.5054, 0.0], [0.0, 0.0, 25.92]], "symbols": ["Ta", "Te", "Ir", "Te", "Te", "Te", "Te", "Te", "Ta", "Ir", "Te", "Te", "Ta", "Te", "Ir", "Te", "Te", "Te", "Ta", "Te", "Te", "Te", "Ir", "Te"], "positions_angstrom": [[0.0, 11.82, 9.669], [1.895, 11.147, 11.559], [1.895, 9.399, 9.498], [0.0, 1.869, 11.039], [1.895, 0.799, 8.116], [0.0, 10.073, 7.682], [0.0, 8.149, 10.866], [1.895, 7.033, 8.205], [1.895, 3.351, 9.489], [0.0, 5.786, 9.588], [0.0, 3.995, 7.585], [1.895, 5.154, 11.426], [1.895, 0.685, 16.436], [1.895, 10.626, 17.803], [0.0, 3.101, 16.305], [0.0, 1.337, 18.337], [0.0, 11.723, 14.885], [1.895, 2.457, 14.471], [0.0, 9.161, 16.226], [1.895, 4.357, 17.682], [0.0, 5.461, 15.012], [1.895, 8.474, 14.341], [1.895, 6.715, 16.382], [0.0, 7.394, 18.195]], "layer": [0, 0, 0, 0, 0, 0, 0, 0, 0, 0, 0, 0, 1, 1, 1, 1, 1, 1, 1, 1, 1, 1, 1, 1]}, "run_times": ["r²SCAN+rVV10 relaxation of the lattice in the DFT code, 2 runs (24 atoms): 995 to 1,987 s each on 16 vCPUs (Intel Xeon).", "r²SCAN+rVV10 relaxation, 3 runs (12 to 24 atoms): 131 to 451 s each on 16 vCPUs (AMD EPYC, Intel Xeon).", "r²SCAN+rVV10 single points, 13 runs (24 atoms): 193 to 1,069 s each on 16 vCPUs (AMD EPYC, Intel Xeon).", "r²SCAN+rVV10 band edges, 4 runs (12 to 24 atoms): 49 to 92 s each on 16 vCPUs (AMD EPYC, Intel Xeon).", "r²SCAN spin–orbit band edges (12 atoms): 383 s on 16 vCPUs (Intel Xeon).", "HSE06 band edges, 2 runs (12 to 24 atoms): 335 to 1,658 s each on 16 vCPUs (AMD EPYC, Intel Xeon).", "r²SCAN spin–orbit band edges (24 atoms): 380 s on 60 vCPUs (AMD EPYC)."]}